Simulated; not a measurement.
{"formula": "Cs2LiScCl6", "space_group": "R-3m", "property": "point defect", "of": {"defect": "interstitial Cl"}, "method": {"name": "HSE06 supercell at one k-point, with the atoms held where r²SCAN+rVV10 left them after a search in PBEsol, and corrected for its size", "program": "VASP 6.6.1, with our DFT code for the band gap and the permittivities, and pydefect 0.10.1 for the correction"}, "notes": ["Charges from +1 to −1 were calculated, in a supercell of 60 atoms whose images lie 12.5 Å apart. There, at one mean-value k-point, away from Γ, VASP relaxed nine defect structures with PBEsol, and then, with r²SCAN+rVV10, the best at each charge that the defect held. A relaxation stops, often at its first step in the second functional, once it is predicted to gain under 4 meV more in the first or 8 meV in the second, and that gain is counted. One that runs out of steps may have up to 50 meV left. The size correction (after Kumagai and Oba) uses a static permittivity of 7.4 to 8.5 by axis.", "Only its likeliest places were calculated, so a lower one may have been missed. Only the nearest neighbours are listed, so longer bonds may be left out.", "The remaining notes are on the crystal's structure and ground state.", "The gap of a halide in r²SCAN+rVV10 is typically 25 to 35% too narrow, by our tests."], "caution": "Some of these results are doubtful; see the notes after them.", "values": {"host_band_gap_eV": 5.41, "stable_charges": [1, -1], "transition_levels": [{"charges": "+1/-1", "above_valence_band_eV": 2.03, "below_conduction_band_eV": 3.38}]}, "structure": {"cell": {"a": 7.224, "c": 35.647}, "sites": [["Cs", "6c", 0, 0, 0.1261], ["Cs", "6c", 0, 0, 0.2893], ["Li", "6c", 0, 0, 0.4109], ["Sc", "3a", 0, 0, 0], ["Sc", "3b", 0, 0, 0.5], ["Cl", "18h", 0.1588, 0.8412, 0.4583], ["Cl", "18h", 0.1627, 0.8373, 0.0401]], "relaxed_in": "r²SCAN+rVV10", "starting_structure": "a measured one from the Crystallography Open Database"}, "ground_state": {"method": "r²SCAN+rVV10", "program": "our DFT code", "energy_above_hull_meV_per_atom": 0, "magnetic_order": "none"}, "notes_on_the_results": {"notes": ["VASP then ran HSE06 on three of the defect's structures and on the perfect cell, with the atoms held. Those are the states that were stable in r²SCAN or might become so, and the hybrid hasn't tested any other charge. The valence-band top is the perfect cell's highest level, moved by r²SCAN's step from its k-point to the true top, and the gap of 5.4 eV is HSE06's by our DFT code.", "As the Fermi level rises through the gap, the defect's charge goes from +1 to −1. (+1/−1) lies 2.03 eV above the valence-band top and 3.38 eV below the conduction-band bottom. It takes more than one electron at once (negative U), and there the charge 0 lies 0.22 eV higher.", "Counting from the valence-band top, the study from r²SCAN+rVV10's energies, in the same gap, has (+1/−1) at 2.04 eV.", "At a charge of −1, it has 2 Li at 2.45 to 3.13 Å, 1 Sc at 2.59 Å, 2 Cl at 2.98 Å and 2 Cs at 3.14 Å, and one Cl atom has moved 1.1 Å away from it. At a charge of +1, it has 2 Cl at 2.25 Å.", "HSE06 often makes so wide a gap too narrow, by a few tenths of an eV or, in the widest, by over 2 eV, so levels may lie further from one edge or both than is given, and one just inside the true gap may be missed."], "on_the_method": {"known_error": "This sort of defect wasn't checked systematically, but donors' levels deeper than 0.1 eV were 0.3 eV from measured ones on average, and anion vacancies' 0.5 eV."}}, "run_times": {"this_property": ["Our DFT code, r²SCAN single point, 2 runs (20 atoms): 8 s (25 k-points) and 22 s (108 k-points) on 4 vCPUs (AMD EPYC).", "Our DFT code, r²SCAN single point with band energies (20 atoms, 25 k-points, bands at 26 k-points): 11 s on 16 vCPUs (AMD EPYC).", "Our DFT code, r²SCAN single point with band energies (20 atoms, 25 k-points, bands at 3 k-points): 10 s on 4 vCPUs (AMD EPYC).", "Our DFT code, HSE06 single point (20 atoms, 16 k-points): 31 s on 16 vCPUs (AMD EPYC).", "Our DFT code, r²SCAN single point with band energies (20 atoms, 32 k-points, bands at 4 k-points): 24 s on 4 vCPUs (Intel Xeon).", "Our DFT code, r²SCAN DFPT Γ-point phonons, permittivity and Born charges with their ground state (20 atoms, 25 k-points, further k-points of its own for the field's response): 31 s on 16 vCPUs (AMD EPYC).", "pydefect, finite-size charge corrections, 11 runs: 2 to 3 s each on 4 vCPUs (AMD EPYC), summing to 27 s.", "Its runs, timed or not, include those on the perfect crystal, and the semilocal search for the defect's structures."]}}